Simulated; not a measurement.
{"material": "amorphous SiO₂/largely crystalline HfO₂ with an oxide layer of 75% Sc and 25% Ge", "family": "dipole layers between amorphous silica and largely crystalline hafnia", "design": {"dopant": "Ge", "codopant": "Sc", "share": 75}, "added_cations_1e14_per_cm2": {"Ge": 1.81, "Sc": 5.44}, "method": "Learned potentials made this structure. NEP89 quenched the two films, and PET-MAD relaxed them, and then, with every mass set to 25 u, melted the middle of the stack at 5000 K, held it at 3200 K for 4.5 ps, cooled it to 1400 K in 9 ps and then to 100 K, and relaxed it. r²SCAN at 500 eV (PAW, Γ point, dipole correction) then relaxed it for up to 12 steps, towards 0.12 eV/Å. Atoms tagged 0 stayed where the potentials put them, and those tagged 2 moved as one body. The undoped stacks' and crystalline oxides' values were calculated beforehand in the DFT code, with the same PAW files. A threshold shift is the vacuum step of a blank, which is the same stack with a layer of HfO₂, less this stack's.", "check_against_measurements": "This method missed its check: for six elements, differences between mean shifts were 0.32 V off, where 0.25 was allowed and predicting no change gives 0.44. That supports a large change's direction, and not its size. The other quantities are unchecked. No measured shift was compared for Ge. Measured with Sc alone, in other stacks: −0.05 V for a whole film of its oxide, with fixed charge taken out (Adachi et al., ECS Transactions 11(4), 157, 2007).", "limits": "There is no silicon channel, gate metal or fixed charge, and the layer was put at the interface by hand. The potentials have no explicit long-range electrostatics. PET-MAD's energies favour large dipoles more than r²SCAN's do, so it probably exaggerates differences between layers. The slab's free faces can set its gap. The melt's height is fixed by an assumed volume for each oxide, which the added thickness mostly repeats.", "note": "This is one small glass. Its step scatters from glass to glass by 0.6 to 1.2 V, depending on the layer, so only the mean of many is a prediction. A state's shares are as the DFT code divides it among the atoms, and another division would give other shares.", "zero_of_the_shifts": "The blank only adds HfO₂ to HfO₂, which should shift nothing, yet its vacuum step lies 0.26 ± 0.05 V from that of the stack with no layer, for an unknown cause. So the zero of these shifts is unsure by about that much, and those from the blank were mostly more negative than the measured ones. This layer's mean shift is negative from the blank and positive from the stack with no layer, so the calculation doesn't show which way it moves a threshold.", "threshold_shift_of_all_cells_V": {"mean": -0.05, "standard_error": 0.074, "cells": 128, "mean_from_the_stack_with_no_layer": 0.215}, "r2SCAN": {"vacuum_step_hafnia_less_silica_eV": -2.815, "slab_gap_eV": 3.686, "highest_filled_state_shares": {"O": 0.96, "Si": 0.03, "Hf": 0.0, "Sc": 0.01, "Ge": 0.0}, "lowest_empty_state_shares": {"O": 0.39, "Si": 0.0, "Hf": 0.59, "Sc": 0.01, "Ge": 0.0}, "threshold_shift_V": 1.271, "largest_force_left_eV_per_angstrom": 0.101, "dopants": {"Ge": {"effective_coordination_number": 3.88, "oxygen_bond_angstrom": 1.752, "share_of_its_oxygens_on_Si": 0.62, "share_of_its_oxygens_on_Hf": 0.25}, "Sc": {"effective_coordination_number": 4.98, "oxygen_bond_angstrom": 2.076, "share_of_its_oxygens_on_Si": 0.44, "share_of_its_oxygens_on_Hf": 0.63}}, "Si_O_Si_bridges": 39, "oxygens_on_one_Si": 18, "O_O_bonds": 0}, "structure_from_the_learned_potentials": {"cell_angstrom": [10.5, 10.5, 29.0], "elements": "O Si Si Si O O O Si O O O O O O O Si O O Si Si O O Si O O Si O O Si O Si O Si O Si O O O Si O O O O O Si Si O O O Si O O O O Si O O Si O O O O O Si O Si O Si Si Si O O O O O Hf O Hf O O Hf Hf Hf Hf Hf O O O Hf O O O O Hf O Hf O O O O O O O O O O O O O Hf O Hf Hf O Hf Hf O O O O Hf Hf O O O Hf O O Hf O Hf Hf Hf O O O Hf O O O O Hf O O Sc O Ge Sc O O O O Sc Sc O O O O O O Ge O O Sc Sc", "tags": "111010100110101011000100100011101000011111101111011010101000010100111010111121111111212121222221221212221222122122211111211122211122221122122121111111111111111111111", "positions_angstrom": [[8.617, 5.919, 13.658], [4.529, 2.321, 10.275], [1.374, 6.993, 14.617], [6.634, 8.382, 7.562], [3.448, 1.639, 11.21], [3.826, 2.789, 8.877], [8.824, 3.19, 13.413], [9.465, 2.589, 8.33], [0.504, 2.255, 7.866], [4.384, 5.397, 13.171], [8.138, 6.41, 10.044], [0.215, 10.23, 7.824], [6.626, 0.294, 17.378], [9.564, 5.928, 6.143], [5.76, 1.243, 10.075], [0.152, 10.073, 6.188], [1.372, 6.48, 13.104], [4.912, 3.672, 11.098], [8.408, 1.641, 5.893], [4.251, 2.934, 7.338], [5.741, 6.997, 7.564], [6.675, 4.306, 14.306], [5.97, 5.375, 7.485], [7.142, 5.053, 6.421], [5.528, 6.121, 10.938], [5.689, 0.572, 6.155], [8.088, 7.968, 7.019], [10.138, 7.206, 8.453], [7.814, 4.554, 13.225], [4.375, 9.379, 10.693], [6.898, 5.429, 10.366], [8.391, 1.663, 7.528], [1.677, 6.483, 11.496], [6.766, 9.087, 9.005], [2.854, 0.858, 6.201], [1.548, 0.157, 5.529], [4.211, 0.313, 5.485], [0.243, 6.244, 10.775], [9.61, 7.103, 9.969], [5.062, 10.43, 19.674], [6.619, 7.517, 14.332], [9.408, 8.592, 10.543], [2.28, 7.909, 11.066], [4.683, 4.481, 7.038], [8.647, 9.373, 11.744], [1.988, 1.059, 11.487], [2.309, 10.172, 12.272], [9.281, 2.454, 9.897], [3.076, 2.492, 6.276], [10.041, 4.945, 16.243], [1.067, 2.1, 12.261], [6.43, 4.784, 8.921], [7.491, 4.517, 11.632], [9.149, 4.119, 7.934], [8.236, 7.441, 14.144], [2.651, 0.53, 7.811], [1.261, 0.771, 10.041], [9.586, 7.378, 6.92], [9.504, 0.503, 5.495], [8.792, 3.213, 5.495], [6.974, 1.133, 5.305], [2.817, 5.378, 11.101], [6.045, 9.573, 6.65], [4.363, 5.13, 11.587], [5.433, 1.809, 7.192], [8.686, 4.574, 6.44], [7.933, 2.419, 15.891], [9.253, 2.457, 14.863], [3.286, 8.943, 11.823], [1.196, 0.878, 8.445], [10.266, 3.519, 15.54], [10.424, 8.464, 6.022], [0.121, 4.983, 17.778], [6.781, 7.998, 17.901], [1.422, 2.572, 20.035], [8.337, 6.592, 18.217], [10.149, 1.206, 21.88], [3.096, 3.934, 19.592], [1.428, 7.871, 20.043], [8.474, 5.319, 16.479], [4.868, 1.489, 18.253], [10.226, 3.777, 19.574], [10.05, 9.198, 19.453], [6.653, 9.196, 19.596], [6.649, 4.985, 23.269], [1.353, 5.122, 19.954], [4.9, 8.937, 23.633], [4.857, 2.597, 19.998], [4.901, 7.569, 22.163], [4.842, 5.101, 19.743], [3.145, 3.735, 21.683], [6.649, 6.453, 21.874], [10.152, 3.735, 21.686], [10.149, 4.984, 23.272], [3.147, 1.206, 21.878], [4.641, 6.894, 14.425], [4.896, 3.688, 23.633], [1.402, 8.934, 23.635], [4.862, 7.853, 19.866], [10.148, 6.454, 21.878], [3.43, 10.498, 17.855], [1.401, 3.687, 23.645], [1.398, 0.877, 23.695], [8.399, 0.88, 23.694], [1.346, 10.308, 19.448], [8.395, 6.132, 23.692], [6.656, 3.733, 21.686], [4.9, 0.878, 23.687], [6.67, 2.775, 18.147], [4.9, 2.319, 22.162], [6.656, 8.982, 21.68], [1.455, 1.211, 18.006], [1.398, 7.569, 22.16], [1.398, 6.13, 23.692], [8.4, 7.571, 22.161], [1.414, 6.514, 18.524], [8.569, 5.125, 19.581], [3.078, 2.534, 18.06], [1.466, 0.177, 16.317], [8.362, 7.826, 19.979], [10.149, 10.231, 23.266], [3.222, 9.258, 19.525], [8.439, 2.625, 20.041], [4.725, 8.63, 15.869], [3.151, 6.455, 21.878], [6.651, 10.234, 23.265], [10.151, 8.983, 21.679], [10.209, 2.335, 18.103], [6.695, 4.057, 19.649], [6.776, 0.006, 14.696], [1.398, 2.322, 22.169], [8.401, 2.323, 22.167], [3.148, 10.23, 23.264], [8.404, 3.689, 23.644], [6.591, 5.451, 18.127], [3.043, 5.367, 18.055], [3.148, 4.983, 23.27], [6.653, 1.205, 21.875], [7.041, 9.579, 11.583], [4.901, 6.131, 23.695], [8.402, 8.937, 23.636], [4.761, 6.441, 18.149], [3.148, 8.982, 21.678], [2.947, 7.922, 17.961], [8.412, 1.37, 18.349], [2.805, 6.922, 15.36], [5.954, 9.985, 10.297], [9.707, 2.094, 11.72], [5.124, 5.808, 16.205], [5.185, 2.279, 16.165], [1.053, 8.553, 14.938], [9.315, 0.277, 11.981], [6.458, 4.284, 16.251], [6.648, 8.924, 15.951], [9.731, 10.279, 17.687], [3.937, 8.272, 13.131], [0.354, 6.086, 15.485], [8.668, 8.164, 15.577], [10.171, 7.613, 18.111], [8.284, 10.375, 19.721], [6.537, 1.273, 15.782], [8.868, 8.418, 13.048], [9.754, 0.982, 14.715], [10.185, 9.834, 15.69], [2.835, 9.077, 16.165]]}, "structure_after_r2SCAN": {"cell_angstrom": [10.5, 10.5, 29.0], "elements": "O Si Si Si O O O Si O O O O O O O Si O O Si Si O O Si O O Si O O Si O Si O Si O Si O O O Si O O O O O Si Si O O O Si O O O O Si O O Si O O O O O Si O Si O Si Si Si O O O O O Hf O Hf O O Hf Hf Hf Hf Hf O O O Hf O O O O Hf O Hf O O O O O O O O O O O O O Hf O Hf Hf O Hf Hf O O O O Hf Hf O O O Hf O O Hf O Hf Hf Hf O O O Hf O O O O Hf O O Sc O Ge Sc O O O O Sc Sc O O O O O O Ge O O Sc Sc", "tags": "111010100110101011000100100011101000011111101111011010101000010100111010111121111111212121222221221212221222122122211111211122211122221122122121111111111111111111111", "positions_angstrom": [[8.622, 5.827, 13.617], [4.523, 2.274, 10.258], [1.349, 6.86, 14.548], [6.634, 8.382, 7.562], [3.442, 1.608, 11.208], [3.826, 2.789, 8.877], [8.795, 3.097, 13.36], [9.465, 2.589, 8.33], [0.504, 2.255, 7.866], [4.334, 5.292, 13.137], [8.119, 6.405, 10.05], [0.215, 10.23, 7.824], [6.588, 0.169, 17.283], [9.564, 5.928, 6.143], [5.741, 1.186, 10.078], [0.152, 10.073, 6.188], [1.368, 6.356, 13.04], [4.93, 3.612, 11.088], [8.408, 1.641, 5.893], [4.251, 2.934, 7.338], [5.741, 6.997, 7.564], [6.65, 4.238, 14.235], [5.97, 5.375, 7.485], [7.142, 5.053, 6.421], [5.518, 6.077, 10.955], [5.689, 0.572, 6.155], [8.088, 7.968, 7.019], [10.138, 7.206, 8.453], [7.808, 4.47, 13.168], [4.362, 9.311, 10.659], [6.893, 5.409, 10.356], [8.391, 1.663, 7.528], [1.667, 6.399, 11.429], [6.766, 9.087, 9.005], [2.854, 0.858, 6.201], [1.548, 0.157, 5.529], [4.211, 0.313, 5.485], [0.223, 6.168, 10.738], [9.602, 7.067, 9.957], [5.016, 10.288, 19.583], [6.587, 7.392, 14.27], [9.418, 8.539, 10.578], [2.256, 7.833, 11.012], [4.683, 4.481, 7.038], [8.615, 9.314, 11.749], [1.99, 1.014, 11.491], [2.308, 10.101, 12.226], [9.278, 2.463, 9.895], [3.076, 2.492, 6.276], [10.03, 4.8, 16.174], [1.07, 2.009, 12.325], [6.43, 4.784, 8.921], [7.49, 4.462, 11.587], [9.149, 4.119, 7.934], [8.206, 7.335, 14.109], [2.651, 0.53, 7.811], [1.238, 0.781, 10.047], [9.586, 7.378, 6.92], [9.504, 0.503, 5.495], [8.792, 3.213, 5.495], [6.974, 1.133, 5.305], [2.814, 5.304, 11.033], [6.045, 9.573, 6.65], [4.35, 5.058, 11.548], [5.433, 1.809, 7.192], [8.686, 4.574, 6.44], [7.876, 2.316, 15.803], [9.207, 2.34, 14.796], [3.262, 8.866, 11.766], [1.196, 0.878, 8.445], [10.244, 3.377, 15.47], [10.424, 8.464, 6.022], [0.13, 4.795, 17.697], [6.711, 7.868, 17.823], [1.386, 2.419, 19.945], [8.271, 6.472, 18.114], [10.102, 1.059, 21.791], [3.059, 3.796, 19.503], [1.395, 7.72, 19.961], [8.464, 5.169, 16.417], [4.823, 1.355, 18.164], [10.186, 3.626, 19.48], [9.998, 9.045, 19.356], [6.602, 9.058, 19.519], [6.602, 4.838, 23.18], [1.315, 4.977, 19.881], [4.854, 8.79, 23.544], [4.808, 2.445, 19.912], [4.854, 7.422, 22.074], [4.809, 4.953, 19.66], [3.098, 3.588, 21.594], [6.602, 6.306, 21.785], [10.106, 3.588, 21.597], [10.102, 4.837, 23.183], [3.1, 1.059, 21.789], [4.607, 6.793, 14.354], [4.849, 3.541, 23.545], [1.355, 8.787, 23.546], [4.816, 7.713, 19.796], [10.101, 6.307, 21.79], [3.369, 10.372, 17.783], [1.354, 3.54, 23.557], [1.351, 0.73, 23.606], [8.352, 0.733, 23.605], [1.288, 10.158, 19.356], [8.349, 5.985, 23.604], [6.609, 3.586, 21.597], [4.853, 0.731, 23.598], [6.634, 2.63, 18.076], [4.853, 2.172, 22.073], [6.61, 8.835, 21.591], [1.429, 1.074, 17.928], [1.352, 7.422, 22.071], [1.351, 5.983, 23.604], [8.353, 7.424, 22.072], [1.376, 6.362, 18.443], [8.546, 4.978, 19.459], [3.04, 2.405, 17.968], [1.388, 0.018, 16.265], [8.298, 7.672, 19.892], [10.102, 10.084, 23.177], [3.167, 9.116, 19.439], [8.4, 2.482, 19.96], [4.68, 8.536, 15.81], [3.104, 6.308, 21.789], [6.605, 10.087, 23.176], [10.104, 8.836, 21.59], [10.164, 2.162, 18.03], [6.675, 3.916, 19.56], [6.746, -0.118, 14.613], [1.352, 2.174, 22.08], [8.354, 2.176, 22.078], [3.101, 10.083, 23.176], [8.357, 3.542, 23.555], [6.547, 5.316, 18.054], [3.011, 5.227, 17.982], [3.101, 4.836, 23.181], [6.606, 1.058, 21.786], [7.004, 9.481, 11.59], [4.854, 5.984, 23.607], [8.356, 8.79, 23.547], [4.719, 6.31, 18.076], [3.102, 8.835, 21.589], [2.902, 7.788, 17.884], [8.363, 1.212, 18.27], [2.778, 6.815, 15.302], [5.94, 9.937, 10.298], [9.733, 2.029, 11.681], [5.098, 5.704, 16.139], [5.147, 2.156, 16.09], [0.998, 8.41, 14.866], [9.252, 0.234, 11.968], [6.422, 4.166, 16.164], [6.604, 8.809, 15.889], [9.64, 10.094, 17.606], [3.894, 8.178, 13.08], [0.35, 5.948, 15.436], [8.612, 8.005, 15.574], [10.127, 7.441, 18.047], [8.235, 10.23, 19.661], [6.497, 1.152, 15.686], [8.835, 8.377, 13.075], [9.688, 0.86, 14.672], [10.122, 9.694, 15.602], [2.782, 8.944, 16.076]]}, "run_times": ["melt and quench of 2 cells with the learned potential PET-MAD, 64 runs (165 atoms): 1,991 to 5,880 s each on 4 vCPUs (AMD EPYC, Intel Xeon).", "r²SCAN relaxation, 128 runs (165 atoms): 129 to 1,307 s each on 16 vCPUs (AMD EPYC, Intel Xeon).", "HSE06 single point, 4 runs (165 atoms): 437 to 1,139 s each on 16 vCPUs (AMD EPYC, Intel Xeon)."]}